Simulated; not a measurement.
{"formula": "C12H8O10P2W2", "space_group": "P-1", "property": "orbital make-up of the electronic states", "method": {"name": "r²SCAN+rVV10, with Löwdin's projections of the states", "program": "our DFT code", "known_error": "In our tests on 61 crystals, our DFT code and VASP agreed within 0.05 eV on a centre and 1 point on a share nine times in ten, but another choice of orbitals often changes a share by 10 to 60% of itself, and typically moves a centre by 0.1 eV, or by 0.3 for an early metal's d and 0.7 for a metal's p."}, "notes": ["Our DFT code projects the states on free atoms' orbitals, made orthogonal by Löwdin's method, and our own script averages over energy, so counts and shares are approximate.", "A shell's centre is the mean energy of the middle 80% of its filled states, over all its element's atoms, and its marks are the means around their 10% and 90% points. Its count includes its share of the bonds, so a formally empty shell has one too.", "Energies are from the valence-band top, and states are counted down to −12 eV. A shell may have gaps between its marks, so its centre is a mean and needn't be a level. Weight in a distant band can pull a mark far out, and the centre too.", "The shares of the highest filled and the lowest empty state are means over any states that are degenerate with them. Those within 0.3 eV can differ, since a flatter band nearby can outweigh that state.", "The rest of the states lies in shells that aren't named, such as most elements' outer s, or in no orbital, as between the atoms. Most metals' empty p shells aren't projected on, so their neighbours' counts and shares take in part of that weight.", "These states are calculated without spin–orbit coupling, which would split W 5d.", "The remaining notes are on the crystal's structure and ground state.", "In a crystal of molecules, the gap in r²SCAN+rVV10 was typically 35 to 45% narrower than by G₀W₀ in our tests."], "caution": "Some of these results are doubtful; see the notes after them.", "structure": {"cell": {"a": 6.532, "b": 7.984, "c": 9.435, "alpha": 83.49, "beta": 75.37, "gamma": 75.43}, "sites": [["W", "2i", 0.1961, 0.2049, 0.2786], ["H", "2i", 0.2709, 0.7547, -0.0065], ["H", "2i", 0.2901, 0.1572, 0.9152], ["H", "2i", 0.2973, 0.7834, 0.1722], ["H", "2i", 0.4701, 0.6066, 0.0721], ["C", "2i", 0.0282, 0.9159, 0.7495], ["C", "2i", 0.0208, 0.2737, 0.4782], ["C", "2i", 0.0336, 0.4315, 0.1956], ["C", "2i", 0.3628, 0.9811, 0.3652], ["C", "2i", 0.385, 0.7422, 0.0629], ["C", "2i", 0.4227, 0.3297, 0.3015], ["P", "2i", 0.4108, 0.1351, 0.0231], ["O", "2i", 0.0593, 0.4391, 0.8479], ["O", "2i", 0.081, 0.683, 0.4077], ["O", "2i", 0.1566, 0.9822, 0.7674], ["O", "2i", 0.4568, 0.8562, 0.4141], ["O", "2i", 0.4523, 0.5979, 0.6863]], "relaxed_in": "r²SCAN+rVV10", "starting_structure": "a measured one from the Crystallography Open Database"}, "values": {"filled_shells": {"W 5d": {"electrons_per_atom": 5.2, "centre_eV": -2.17, "lower_mark_eV": -7.4, "upper_mark_eV": -0.2}, "H 1s": {"electrons_per_atom": 0.7, "centre_eV": -5.65, "lower_mark_eV": -10.2, "upper_mark_eV": -3.2}, "C 2p": {"electrons_per_atom": 2.4, "centre_eV": -5.65, "lower_mark_eV": -7.3, "upper_mark_eV": -2.9}, "P 3p": {"electrons_per_atom": 3.1, "centre_eV": -4.02, "lower_mark_eV": -7.7, "upper_mark_eV": -2.0}, "O 2p": {"electrons_per_atom": 4.4, "centre_eV": -6.29, "lower_mark_eV": -8.9, "upper_mark_eV": -3.5}}, "shares_within_0.3_eV_of_the_valence_band_top_percent": {"W 5d": 56, "O 2p": 24, "C 2p": 16, "P 3p": 1, "H 1s": 1, "the rest": 2}, "shares_within_0.3_eV_of_the_conduction_band_bottom_percent": {"C 2p": 58, "O 2p": 25, "P 3p": 5, "W 5d": 1, "H 1s": 1, "the rest": 9}, "shares_of_the_highest_filled_state_percent": {"W 5d": 56, "O 2p": 23, "C 2p": 15, "P 3p": 3, "H 1s": 1, "the rest": 2}, "shares_of_the_lowest_empty_state_percent": {"C 2p": 54, "O 2p": 25, "P 3p": 9, "W 5d": 1, "the rest": 11}}, "ground_state": {"method": "r²SCAN+rVV10", "program": "our DFT code", "energy_above_hull_meV_per_atom": 490, "magnetic_order": "none"}, "notes_on_the_results": {"notes": ["What a shell has below the lowest energy that is counted, as in the 2s bands of N, O and F, is left out, so its count can be short. That limit may run through a band here, so the marks and centres of H 1s may depend on it."]}, "run_times": {"this_property": ["Our DFT code, r²SCAN+rVV10 single point with density of states (34 atoms, 48 k-points, 378-point k-mesh for the density of states): 85 s on 16 vCPUs (AMD EPYC)."]}}